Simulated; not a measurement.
{"formula": "Fe2Rh5Cu", "space_group": "I4/mmm", "property": "relaxed structure and formation energy", "method": {"name": "r²SCAN", "program": "dft", "known_error": "On magnetic metals in our tests, it missed measured formation enthalpies by 0.08 eV per atom and volumes by 2% on average. Its competing phases and elements may have used any of our builds. Put on one zero, their energies agreed within 0.13 meV per atom in nine of ten, but about one magnetic run in fifty ended in another state."}, "notes": ["A learned potential took the relaxation's first steps, and DFT finished it. No distortion of lower symmetry was looked for, except any that an order of spins or orbitals brings, so the crystal may be unstable against one.", "The hull is built from a list of measured and predicted phases of these elements, in the same method. Most of those were relaxed by a learned potential and then loosely by DFT, which in a few left the potential's cell as it was.", "In our tests the cohesive energies of 22 transition metals missed by 0.4 eV per atom on average, and a compound carries its elements' errors in proportion.", "The states at the Fermi level are averaged over about 0.1 eV.", "A label such as Rh1 counts that element's sites, in the structure's order.", "The formation energy is relative to ferromagnetic bcc Fe, fcc Rh and fcc Cu.", "Our list of phases has no other structure of this formula, so none was compared.", "r²SCAN puts the magnetic metals Cr, Fe and Co too low in energy beside many of their compounds, so one that has been made can seem unstable, most of all where that element is among its competing phases. In our tests, the formation energies of CoSb, Co₂P, Zr₂Co, HfCo₂, FeGe, FeSi and Cr₃Si lay about 0.1 to 0.2 eV per atom above measured ones, but those of Pt's alloys with Cr or Fe (CrPt₃, FePt, FePt₃ and Fe₃Pt) lay about as far below.", "r²SCAN can give a metal moments that are too large, or that the real one lacks, and can choose the wrong order."], "values": {"formation_energy_eV_per_atom": -0.063, "energy_above_hull_meV_per_atom": 75, "cohesive_energy_eV_per_atom": 5.12, "band_gap_eV": 0.0, "states_at_fermi_level_per_eV_per_atom": 0.65, "unenhanced_sommerfeld_coefficient_mJ_per_K2_per_mol_of_atoms": 1.53, "density_g_per_cm3": 10.75, "volume_Å3_per_atom": 13.31, "magnetic_order": "ferromagnetic", "kind_of_order_is_decided_in_this_method": true, "net_moment_μB_per_formula_unit": 9.31, "dimensions_of_bonding": 3, "is_polar": false, "nearest_neighbours_Å": {"Fe–Rh": 2.65, "Rh–Cu": 2.65, "Rh–Rh": 2.65}, "neighbours": {"Fe": "10 Rh (8 at 2.65 and 2 at 2.69 Å) and 2 Cu at 2.69 Å [cuboctahedron]", "Rh1": "8 Rh at 2.65 Å and 4 Fe at 2.69 Å [cuboctahedron]", "Rh2": "4 Fe at 2.65 Å, 6 Rh (2 at 2.65 and 4 at 2.69 Å) and 2 Cu at 2.65 Å [cuboctahedron]", "Cu": "8 Rh at 2.65 Å and 4 Fe at 2.69 Å [cuboctahedron]"}, "shortest_distances_of_other_pairs_Å": {"Fe–Fe": 3.69}, "lowest_mixture_of_other_formulas": [{"formula": "Fe3Rh4Cu", "space_group": "R-3m", "share_of_atoms": 0.667, "formation_energy_eV_per_atom": -0.207, "structure_is_by_analogy": true}, {"formula": "Rh", "share_of_atoms": 0.292}, {"formula": "Cu", "share_of_atoms": 0.042}], "energy_above_that_mixture_meV_per_atom": 75}, "structure": {"cell": {"a": 5.372, "c": 7.381}, "sites": [["Fe", "4c", 0, 0.5, 0], ["Rh", "2a", 0, 0, 0], ["Rh", "8f", 0.25, 0.25, 0.25], ["Cu", "2b", 0, 0, 0.5]], "relaxed_in": "r²SCAN", "before_relaxation": {"source": "a calculated one from the Alexandria database", "space_group": "I4/mmm", "cell": {"a": 5.399, "c": 7.486}, "sites": [["Fe", "4c", 0, 0.5, 0], ["Rh", "2a", 0, 0, 0], ["Rh", "8f", 0.25, 0.25, 0.25], ["Cu", "2b", 0, 0, 0.5]]}}, "run_times": {"relaxation_and_ground_state": ["The learned potential PET-OMat, first guess at the structure, which DFT may not use (8 atoms): 9 s on 4 vCPUs (AMD EPYC).", "r²SCAN single point, 10 runs: from 10 s (8 atoms, 5×5×5 k-mesh, spin-polarised) to 37 s (8 atoms, 1,024 k-points, spin-polarised) on 4 vCPUs (AMD EPYC), summing to 3.7 min.", "r²SCAN single point, 6 runs (spin-polarised): from 13 s (16 atoms, 216 k-points, light settings) to 84 s (32 atoms, 256 k-points) on 16 vCPUs (AMD EPYC), summing to 3.2 min.", "r²SCAN relaxation, 6 runs (spin-polarised): from 11 s (8 atoms, 7×7×7 k-mesh, 5 steps) to 59 s (32 atoms, 100 k-points, 5 steps) on 16 vCPUs, summing to 3.3 min.", "r²SCAN single point with band energies (8 atoms, 1,024 k-points, bands at 194 k-points, spin-polarised): 19 s on 16 vCPUs (AMD EPYC).", "Together these used 2.1 vCPU-hours."]}}